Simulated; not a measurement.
{"formula": "Li7PaO6", "space_group": "P1", "property": "relaxed structure and formation energy", "method": {"name": "r²SCAN", "program": "dft", "known_error": "On compounds of Pa to Cm in our tests, with or without rVV10, it missed over 50 measured formation enthalpies by 0.07 to 0.08 eV per atom and 147 volumes by 2.2% on average. Its competing phases and elements may have used any of our builds. Put on one zero, their energies agreed within 0.13 meV per atom in nine of ten, but about one magnetic run in fifty ended in another state."}, "notes": ["A learned potential took the relaxation's first steps, and DFT finished it. No distortion of lower symmetry was looked for, except any that an order of spins or orbitals brings, so the crystal may be unstable against one.", "The values with spin–orbit coupling rest on a further run, with no atom moved. All the others leave it out. With Pa to Cm we haven't tested the coupling's effect on the formation energy against measurement, and it can differ much between functionals and between programs.", "The hull is built from a list of measured and predicted phases of these elements, in the same method. Most of those were relaxed by a learned potential and then loosely by DFT, which in a few left the potential's cell as it was.", "In our tests the cohesive energies of Th to Cm missed by up to 1 eV per atom.", "A label such as Li1 counts that element's sites, in the structure's order.", "The formation energy is relative to bcc Li, tetragonal Pa and O₂ molecules.", "Our list of phases has no other structure of this formula, so none was compared.", "Few compounds of Pa have been made, so a missing competing phase is likelier than usual.", "Protactinium has no stable isotope, so this crystal is radioactive.", "Where empty 5f levels set the gap, that in r²SCAN can be far narrower than a hybrid functional's, and we haven't tested it against measurement.", "With spin–orbit coupling a gap in r²SCAN is usually too narrow, so it needn't be nearer the real one than the gap without."], "values": {"formation_energy_eV_per_atom": -2.511, "energy_above_hull_meV_per_atom": 0, "cohesive_energy_eV_per_atom": 4.97, "band_gap_eV": 3.91, "gap_is_direct": false, "least_direct_gap_eV": 3.94, "density_g_per_cm3": 4.4, "volume_Å3_per_atom": 10.13, "magnetic_order": "none", "formation_energy_with_spin_orbit_eV_per_atom": -2.52, "band_gap_with_spin_orbit_eV": 3.72, "least_direct_gap_with_spin_orbit_eV": 3.74, "dimensions_of_bonding": 3, "is_polar": true, "nearest_neighbours_Å": {"Li–O": 1.84, "Pa–O": 2.16}, "neighbours": {"Li1": "4 O (3 at 1.93 to 1.95 and 1 at 2.22 Å) [LiO₄ tetrahedron, uneven bonds, angles 94 to 126°]", "Li2": "4 O (1 at 1.84, 2 at 1.94 and 1 at 1.97 Å) [LiO₄ tetrahedron, angles 96 to 117°]", "Li3": "6 O (3 at 1.98 to 2.12 and 3 at 2.43 to 2.80 Å) and 2 Li at 2.46 and 2.55 Å [LiO₆ octahedron, uneven bonds, angles 79 to 116°]", "Li4": "4 O at 1.94 to 2.05 Å [LiO₄, with angles of 96 to 122°]", "Li5": "4 O (1 at 1.85, 2 at 1.94 and 1 at 2.08 Å) [LiO₄, with angles of 96 to 128°]", "Li6": "4 O at 1.85 to 2.19 Å [LiO₄, with angles of 91 to 129°]", "Li7": "6 O (5 at 2.12 to 2.35 and 1 at 2.83 Å) and 5 Li at 2.49 to 2.75 Å [LiO₆ octahedron, uneven bonds, angles 82 to 100°]", "Pa": "6 O at 2.16 to 2.22 Å [PaO₆ octahedron, angles 84 to 100°]", "O1": "5 Li (4 at 1.93 to 2.08 and 1 at 2.35 Å) and 1 Pa at 2.18 Å", "O2": "6 Li (5 at 1.94 to 2.19 and 1 at 2.80 Å) and 1 Pa at 2.21 Å", "O3 and O4": "5 Li (4 at 1.85 to 2.12 and 1 at 2.72 to 2.83 Å) and 1 Pa at 2.16 to 2.17 Å", "O5": "5 Li at 1.84 to 2.27 Å and 1 Pa at 2.18 Å", "O6": "6 Li at 1.97 to 2.43 Å and 1 Pa at 2.22 Å"}, "shortest_distances_of_other_pairs_Å": {"Li–Li": 2.31, "Li–Pa": 2.87}, "lowest_mixture_of_other_formulas": [{"formula": "Li3PaO4", "space_group": "I4/mmm", "share_of_atoms": 0.571, "formation_energy_eV_per_atom": -2.898, "structure_is_by_analogy": true}, {"formula": "Li2O", "space_group": "Fm-3m", "share_of_atoms": 0.429, "formation_energy_eV_per_atom": -1.982, "structure_is_from": "the Materials Project"}], "energy_above_that_mixture_meV_per_atom": -6}, "structure": {"cell": {"a": 5.546, "b": 5.543, "c": 6.101, "alpha": 63.18, "beta": 64.95, "gamma": 61.46}, "sites": [["Li", "1a", 0, 0, 0], ["Li", "1a", 0.0185, 0.7404, 0.7814], ["Li", "1a", 0.1332, 0.467, 0.4865], ["Li", "1a", 0.3119, 0.3433, 0.0218], ["Li", "1a", 0.433, 0.0745, 0.7675], ["Li", "1a", 0.6393, 0.5787, 0.0085], ["Li", "1a", 0.8948, 0.1554, 0.3656], ["Pa", "1a", 0.5312, 0.8156, 0.4059], ["O", "1a", 0.1505, 0.0613, 0.6371], ["O", "1a", 0.2922, 0.9427, 0.1355], ["O", "1a", 0.3782, 0.4638, 0.6552], ["O", "1a", 0.6222, 0.2108, 0.1731], ["O", "1a", 0.761, 0.7716, 0.6452], ["O", "1a", 0.921, 0.5901, 0.1557]], "relaxed_in": "r²SCAN", "before_relaxation": {"source": "a guess, made by putting other elements into another crystal's structure, and relaxing or resizing it with learned potentials", "space_group": "P1", "cell": {"a": 5.538, "b": 5.563, "c": 6.1, "alpha": 63.29, "beta": 64.85, "gamma": 61.2}, "sites": [["Li", "1a", 0, 0, 0], ["Li", "1a", 0.0119, 0.7505, 0.7798], ["Li", "1a", 0.1181, 0.4701, 0.5011], ["Li", "1a", 0.3086, 0.3499, 0.0196], ["Li", "1a", 0.4337, 0.0807, 0.7643], ["Li", "1a", 0.6348, 0.5821, 0.0074], ["Li", "1a", 0.8932, 0.1681, 0.352], ["Pa", "1a", 0.5266, 0.8216, 0.4036], ["O", "1a", 0.1472, 0.0663, 0.637], ["O", "1a", 0.2884, 0.9523, 0.1314], ["O", "1a", 0.3737, 0.4707, 0.6542], ["O", "1a", 0.6215, 0.2129, 0.1702], ["O", "1a", 0.7574, 0.7734, 0.6447], ["O", "1a", 0.916, 0.5938, 0.1532]]}}, "notes_on_the_results": {"notes": ["Through its 4 to 6 O, each Li shares edges with 4 to 8 Li and 1 to 3 Pa, and corners with 7 to 10 Li (Li–O–Li 88 to 175°) and 0 to 2 Pa. Through its 6 O, Pa shares edges with 11 Li, and corners with 10 Li.", "The relaxed crystal is itself among the listed phases, one built by analogy with a form of Li₇BiO₆.", "No moments survive from a start with parallel spins.", "The band gap is indirect, from the zone-boundary point k = (0, 0.5, 0) to a point near k = (0.61, 0.34, 0.42). The least direct gap lies at the zone-boundary point k = (0, 0.5, 0). Here k is in the reciprocal axes of the conventional cell."]}, "run_times": {"relaxation_and_ground_state": ["The learned potential PET-MAD, first guess at the structure, which DFT may not use (14 atoms): 18 s on 4 vCPUs (AMD EPYC).", "r²SCAN single point, 2 runs (14 atoms): 11 s (48 k-points) and 30 s (4×4×4 k-mesh, spin-polarised) on 4 vCPUs (Intel Xeon).", "r²SCAN single point (14 atoms, 294 k-points): 12 s on 16 vCPUs (AMD EPYC).", "r²SCAN relaxation (14 atoms, 4×4×4 k-mesh, 6 steps): 8 s on 16 vCPUs (Intel Xeon).", "r²SCAN single point with band energies (14 atoms, 4×4×4 k-mesh, bands at 252 k-points): 8 s on 16 vCPUs (AMD EPYC).", "r²SCAN single point with band energies, 2 runs (14 atoms, 4×4×4 k-mesh): 14 s (bands at 46 k-points) and 17 s (bands at 30 k-points) on 4 vCPUs.", "r²SCAN+SOC single point with band energies, 2 runs (14 atoms, 48 k-points): 9 s (with a search for the band edges over many further k-points) and 11 s (bands at 14 k-points) on 16 vCPUs.", "Together these used 19 vCPU-minutes."]}}